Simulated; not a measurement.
{"formula": "MgIn6Sn5", "space_group": "Cmmm", "property": "Bader charges", "method": {"name": "r²SCAN, with Bader's analysis of the density", "program": "our DFT code", "known_error": "In our tests on over 100 crystals, our DFT code's and VASP's mean charges of an element differed by 0.01 e in the median, and by about 0.3 e at most, in perchlorates, where our DFT code's match a calculation with all the electrons."}, "notes": ["Sites are numbered by element in the order of the structure's list, and are given only where an element's atoms differ by 0.05 e or more.", "A Bader charge is not an oxidation state: in a salt it's usually smaller, and in an alloy it also counts how the atoms share the space.", "Our own script averages the atoms' charges, and gives any maximum of the density on a bond between two like atoms of a non-metal or metalloid to those atoms.", "Electrons between the atoms, as in an electride, count as an atom's unless the density has a maximum there.", "The values leave out spin–orbit coupling.", "The remaining notes are on the crystal's structure and ground state.", "r²SCAN puts grey tin, the reference for Sn, about 0.1 eV per atom too far below white tin, the metal (against the real difference in Mehl et al., arXiv:2010.07168). So a metal's formation energy can be about 0.1 eV too high for each Sn atom, as our fit to measured intermetallics also finds, with a wide scatter. That changes its energy above the hull only where elemental Sn is a competing phase."], "values": {"mean_charges_e": {"Mg": 1.41, "In": -0.05, "Sn": -0.23}, "charges_of_unlike_sites_e": {"In1": -0.17, "In2": 0.01, "Sn1": -0.08, "Sn2": -0.45, "Sn3": -0.08}, "mean_basin_volumes_Å3": {"Mg": 8.9, "In": 26.5, "Sn": 29.3}}, "structure": {"cell": {"a": 4.436, "b": 14.649, "c": 9.673}, "sites": [["Mg", "2a", 0, 0, 0], ["In", "4l", 0, 0.5, 0.247], ["In", "8n", 0, 0.1663, 0.2441], ["Sn", "2d", 0, 0, 0.5], ["Sn", "4i", 0, 0.3418, 0], ["Sn", "4j", 0, 0.3344, 0.5]], "relaxed_in": "r²SCAN", "starting_structure": "a calculated one from the Alexandria database"}, "ground_state": {"method": "r²SCAN", "program": "our DFT code", "energy_above_hull_meV_per_atom": 113, "magnetic_order": "none"}, "run_times": {"this_property": ["Our DFT code, r²SCAN single point with Bader charges (12 atoms, 288 k-points): 17 s on 16 vCPUs (AMD EPYC)."]}}